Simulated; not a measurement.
{"material": "amorphous SiO₂/largely crystalline HfO₂ with an oxide layer of 50% La and 50% Y", "family": "dipole layers between amorphous silica and largely crystalline hafnia", "design": {"dopant": "Y", "codopant": "La", "share": 50}, "added_cations_1e14_per_cm2": {"La": 3.63, "Y": 3.63}, "method": "Learned potentials made this structure. NEP89 quenched the two films, and PET-MAD relaxed them, and then, with every mass set to 25 u, melted the middle of the stack at 5000 K, held it at 3200 K for 4.5 ps, cooled it to 1400 K in 9 ps and then to 100 K, and relaxed it. r²SCAN at 500 eV (PAW, Γ point, dipole correction) then relaxed it for up to 12 steps, towards 0.12 eV/Å. Atoms tagged 0 stayed where the potentials put them, and those tagged 2 moved as one body. The undoped stacks' and crystalline oxides' values were calculated beforehand in the DFT code, with the same PAW files. A threshold shift is the vacuum step of a blank, which is the same stack with a layer of HfO₂, less this stack's.", "check_against_measurements": "This method missed its check: for six elements, differences between mean shifts were 0.32 V off, where 0.25 was allowed and predicting no change gives 0.44. That supports a large change's direction, and not its size. The other quantities are unchecked. Measured with Y alone, in other stacks: −0.14 V for 0.1 nm of its oxide, and −0.22 V for 0.7 nm (Zheng et al., IEEE Transactions on Electron Devices, 2022).", "limits": "There is no silicon channel, gate metal or fixed charge, and the layer was put at the interface by hand. The potentials have no explicit long-range electrostatics. PET-MAD's energies favour large dipoles more than r²SCAN's do, so it probably exaggerates differences between layers. The slab's free faces can set its gap. The melt's height is fixed by an assumed volume for each oxide, which the added thickness mostly repeats.", "note": "This is one small glass. Its step scatters from glass to glass by 0.6 to 1.2 V, depending on the layer, so only the mean of many is a prediction. A state's shares are as the DFT code divides it among the atoms, and another division would give other shares.", "zero_of_the_shifts": "The blank only adds HfO₂ to HfO₂, which should shift nothing, yet its vacuum step lies 0.26 ± 0.05 V from that of the stack with no layer, for an unknown cause. So the zero of these shifts is unsure by about that much, and those from the blank were mostly more negative than the measured ones.", "threshold_shift_of_all_cells_V": {"mean": -0.47, "standard_error": 0.073, "cells": 127, "mean_from_the_stack_with_no_layer": -0.209}, "r2SCAN": {"vacuum_step_hafnia_less_silica_eV": -0.509, "slab_gap_eV": 4.025, "highest_filled_state_shares": {"O": 0.93, "Si": 0.0, "Hf": 0.06, "Y": 0.0, "La": 0.0}, "lowest_empty_state_shares": {"O": 0.43, "Si": 0.01, "Hf": 0.53, "Y": 0.01, "La": 0.02}, "threshold_shift_V": -0.258, "largest_force_left_eV_per_angstrom": 0.065, "dopants": {"La": {"effective_coordination_number": 4.52, "oxygen_bond_angstrom": 2.379, "share_of_its_oxygens_on_Si": 0.31, "share_of_its_oxygens_on_Hf": 0.62}, "Y": {"effective_coordination_number": 4.68, "oxygen_bond_angstrom": 2.218, "share_of_its_oxygens_on_Si": 0.24, "share_of_its_oxygens_on_Hf": 0.65}}, "Si_O_Si_bridges": 45, "oxygens_on_one_Si": 7, "O_O_bonds": 0}, "structure_from_the_learned_potentials": {"cell_angstrom": [10.5, 10.5, 30.0], "elements": "O Si Si O O Si Si O O Si O O O O O O Si Si O O O O O Si O O O O O Si O O Si Si Si O O O O O Si O Si O O Si O Si O O O O O O Si Si Si O Si O Si O O O O O Si Si Si O O O O O Hf O O O O O Hf O Hf O Hf O O O O Hf O O O O O Hf O Hf Hf O Hf O O Hf Hf O O O O Hf O O Hf O O Hf Hf O Hf Hf O Hf Hf O O O Hf O O O O Hf O Hf O O Hf Hf O O O O O O O O Y O O O Y O La O O La Y O O La Y O O La", "tags": "10001001011011011111001100001111101001110010110010011001110010110010011122221221212122121122222112222121121211221221121211111121211221122211111111111111111111111111", "positions_angstrom": [[8.492, 3.463, 13.805], [0.858, 0.258, 6.85], [0.683, 7.931, 6.502], [0.767, 7.976, 8.132], [3.608, 0.897, 16.173], [5.648, 7.048, 6.756], [1.409, 3.101, 6.915], [4.977, 6.169, 13.042], [6.904, 7.275, 5.704], [2.289, 1.724, 12.714], [10.165, 9.653, 12.805], [8.52, 2.298, 8.377], [2.013, 2.07, 11.066], [5.614, 0.415, 12.077], [2.857, 6.079, 8.222], [3.895, 2.114, 13.178], [1.182, 7.507, 14.063], [5.461, 1.667, 13.105], [8.796, 7.658, 11.625], [2.134, 8.918, 10.255], [10.346, 3.455, 6.657], [1.143, 9.414, 5.968], [10.181, 6.894, 14.139], [9.298, 9.211, 11.53], [4.306, 6.373, 6.101], [8.108, 4.556, 7.156], [7.948, 8.412, 7.789], [8.141, 2.042, 5.904], [8.041, 10.215, 11.507], [7.681, 2.63, 9.725], [7.845, 5.274, 12.116], [9.664, 0.162, 15.262], [4.856, 7.028, 11.698], [8.178, 8.204, 6.168], [6.625, 0.1, 10.865], [1.36, 10.481, 8.373], [1.685, 6.778, 5.974], [3.706, 3.864, 9.692], [6.248, 9.464, 9.771], [1.796, 7.871, 12.58], [8.206, 0.493, 6.458], [6.148, 6.028, 7.905], [7.722, 3.636, 12.429], [6.993, 0.261, 7.553], [1.259, 9.034, 14.781], [0.309, 10.294, 14.174], [1.627, 2.932, 8.502], [8.802, 3.104, 6.981], [10.071, 9.379, 10.117], [5.395, 8.51, 7.486], [6.852, 3.969, 9.407], [8.468, 2.93, 11.133], [4.231, 8.511, 11.959], [9.749, 0.4, 6.972], [2.838, 5.842, 6.628], [2.188, 3.238, 9.982], [7.818, 6.51, 11.03], [6.319, 7.095, 11.008], [6.639, 9.308, 8.221], [1.596, 1.596, 6.282], [2.667, 9.022, 11.784], [2.412, 4.269, 6.342], [6.929, 9.102, 14.543], [6.661, 1.45, 10.006], [9.667, 7.594, 5.979], [8.064, 9.692, 5.463], [3.045, 5.388, 9.678], [0.899, 9.18, 9.223], [7.376, 5.182, 8.473], [8.267, 6.066, 9.53], [6.197, 3.048, 12.57], [1.634, 4.787, 10.355], [4.603, 6.556, 22.726], [4.273, 8.305, 24.537], [3.125, 10.056, 24.111], [7.082, 4.806, 24.49], [0.393, 4.654, 20.949], [9.526, 8.309, 24.534], [7.125, 10.059, 22.531], [5.384, 4.022, 18.29], [0.461, 1.306, 23.004], [5.31, 6.708, 18.97], [5.718, 4.805, 23.012], [8.454, 4.897, 20.839], [3.128, 3.055, 24.108], [1.83, 4.811, 24.487], [5.601, 1.36, 20.869], [7.131, 6.55, 22.529], [10.259, 8.451, 20.694], [9.874, 6.391, 20.189], [4.601, 3.056, 22.718], [4.599, 10.059, 22.726], [9.852, 6.559, 22.721], [1.828, 1.306, 24.477], [9.526, 4.811, 24.537], [4.032, 10.021, 20.383], [2.978, 9.702, 18.817], [8.381, 6.556, 24.114], [5.716, 1.308, 23.015], [9.524, 1.302, 24.532], [8.379, 3.057, 24.119], [5.834, 4.529, 20.822], [1.875, 3.06, 22.524], [1.585, 3.167, 20.338], [7.86, 10.053, 16.023], [7.131, 3.056, 22.532], [7.0, 5.892, 17.26], [9.851, 3.06, 22.728], [5.837, 9.442, 19.672], [4.911, 5.695, 17.062], [9.845, 10.056, 22.716], [7.084, 8.306, 24.482], [6.832, 8.066, 18.27], [1.875, 10.053, 22.523], [1.88, 6.556, 22.524], [8.631, 2.914, 20.954], [7.094, 5.146, 19.283], [4.27, 1.31, 24.536], [4.709, 3.04, 19.999], [3.128, 6.555, 24.112], [5.938, 1.205, 14.57], [9.774, 10.253, 19.892], [3.251, 6.535, 19.853], [3.733, 8.167, 20.916], [3.192, 4.479, 20.28], [2.989, 1.69, 20.157], [0.466, 4.81, 23.009], [4.952, 1.548, 18.494], [1.832, 8.308, 24.481], [0.073, 1.705, 20.831], [7.96, 7.064, 19.568], [8.379, 10.055, 24.113], [7.082, 1.31, 24.491], [6.741, 0.648, 19.021], [6.057, 9.777, 17.108], [4.272, 4.802, 24.531], [0.465, 8.31, 23.006], [5.714, 8.307, 23.012], [1.325, 3.246, 18.34], [9.647, 5.323, 18.456], [7.853, 3.135, 19.091], [8.201, 0.959, 20.447], [0.163, 0.606, 18.316], [7.485, 1.405, 17.046], [2.112, 6.252, 14.627], [4.617, 4.23, 15.638], [1.047, 5.392, 17.462], [5.247, 7.295, 15.881], [0.062, 4.118, 15.94], [2.672, 0.011, 12.396], [3.614, 4.689, 13.808], [8.2, 8.171, 16.629], [0.041, 4.517, 13.751], [1.303, 6.624, 19.428], [1.088, 1.186, 13.799], [9.525, 2.669, 17.322], [2.362, 0.975, 17.947], [1.939, 3.41, 13.172], [3.826, 6.368, 10.644], [7.44, 6.911, 14.95], [5.338, 2.258, 16.464], [8.251, 9.711, 18.64], [3.115, 6.08, 17.798], [4.593, 9.493, 15.247]]}, "structure_after_r2SCAN": {"cell_angstrom": [10.5, 10.5, 30.0], "elements": "O Si Si O O Si Si O O Si O O O O O O Si Si O O O O O Si O O O O O Si O O Si Si Si O O O O O Si O Si O O Si O Si O O O O O O Si Si Si O Si O Si O O O O O Si Si Si O O O O O Hf O O O O O Hf O Hf O Hf O O O O Hf O O O O O Hf O Hf Hf O Hf O O Hf Hf O O O O Hf O O Hf O O Hf Hf O Hf Hf O Hf Hf O O O Hf O O O O Hf O Hf O O Hf Hf O O O O O O O O Y O O O Y O La O O La Y O O La Y O O La", "tags": "10001001011011011111001100001111101001110010110010011001110010110010011122221221212122121122222112222121121211221221121211111121211221122211111111111111111111111111", "positions_angstrom": [[8.528, 3.501, 13.765], [0.858, 0.258, 6.85], [0.683, 7.931, 6.502], [0.767, 7.976, 8.132], [3.804, 0.815, 15.888], [5.648, 7.048, 6.756], [1.409, 3.101, 6.915], [5.047, 6.094, 12.924], [6.904, 7.275, 5.704], [2.402, 1.723, 12.676], [10.2, 9.675, 12.729], [8.52, 2.298, 8.377], [2.126, 2.019, 11.016], [5.579, 0.398, 11.988], [2.857, 6.079, 8.222], [3.992, 2.058, 13.19], [1.171, 7.519, 14.017], [5.547, 1.64, 13.028], [8.794, 7.681, 11.582], [2.137, 8.906, 10.242], [10.346, 3.455, 6.657], [1.143, 9.414, 5.968], [10.185, 6.878, 13.977], [9.294, 9.232, 11.486], [4.306, 6.373, 6.101], [8.108, 4.556, 7.156], [7.948, 8.412, 7.789], [8.141, 2.042, 5.904], [8.053, 10.25, 11.48], [7.696, 2.641, 9.722], [7.869, 5.29, 12.072], [9.693, 0.308, 15.098], [4.896, 7.002, 11.63], [8.178, 8.204, 6.168], [6.635, 0.102, 10.828], [1.36, 10.481, 8.373], [1.685, 6.778, 5.974], [3.748, 3.862, 9.632], [6.252, 9.455, 9.762], [1.843, 7.867, 12.559], [8.206, 0.493, 6.458], [6.148, 6.028, 7.905], [7.76, 3.647, 12.389], [6.993, 0.261, 7.553], [1.223, 9.048, 14.723], [0.355, 10.329, 14.079], [1.627, 2.932, 8.502], [8.802, 3.104, 6.981], [10.054, 9.398, 10.072], [5.395, 8.51, 7.486], [6.852, 3.969, 9.407], [8.528, 2.948, 11.1], [4.267, 8.475, 11.94], [9.749, 0.4, 6.972], [2.838, 5.842, 6.628], [2.251, 3.212, 9.96], [7.84, 6.522, 10.98], [6.342, 7.088, 10.909], [6.639, 9.308, 8.221], [1.596, 1.596, 6.282], [2.71, 9.008, 11.756], [2.412, 4.269, 6.342], [6.899, 8.999, 14.138], [6.682, 1.457, 9.984], [9.667, 7.594, 5.979], [8.064, 9.692, 5.463], [3.066, 5.374, 9.659], [0.899, 9.18, 9.223], [7.376, 5.182, 8.473], [8.309, 6.054, 9.496], [6.254, 3.027, 12.474], [1.679, 4.752, 10.355], [5.017, 6.49, 22.368], [4.686, 8.24, 24.179], [3.538, 9.99, 23.753], [7.495, 4.74, 24.133], [0.582, 4.442, 20.561], [9.94, 8.243, 24.176], [7.538, 9.994, 22.173], [5.792, 3.954, 17.998], [0.874, 1.24, 22.647], [5.535, 6.694, 18.687], [6.131, 4.74, 22.654], [8.731, 4.929, 20.557], [3.541, 2.99, 23.751], [2.243, 4.746, 24.129], [5.96, 1.314, 20.545], [7.544, 6.484, 22.171], [10.581, 8.417, 20.389], [10.133, 6.411, 19.921], [5.014, 2.99, 22.36], [5.012, 9.993, 22.368], [10.265, 6.494, 22.363], [2.242, 1.24, 24.119], [9.939, 4.746, 24.18], [4.242, 9.952, 20.116], [3.242, 9.602, 18.52], [8.794, 6.491, 23.756], [6.129, 1.243, 22.658], [9.937, 1.236, 24.175], [8.792, 2.992, 23.761], [6.22, 4.465, 20.476], [2.289, 2.994, 22.167], [1.944, 3.062, 19.999], [7.774, 10.091, 15.553], [7.544, 2.991, 22.175], [7.244, 6.003, 16.95], [10.265, 2.994, 22.371], [6.052, 9.384, 19.401], [5.145, 5.662, 16.873], [10.258, 9.991, 22.358], [7.498, 8.24, 24.125], [7.103, 8.056, 18.008], [2.289, 9.988, 22.166], [2.293, 6.49, 22.166], [9.16, 3.0, 20.541], [7.499, 5.107, 18.917], [4.683, 1.245, 24.179], [5.06, 3.004, 19.733], [3.541, 6.49, 23.754], [6.221, 1.138, 14.404], [10.051, 10.217, 19.62], [3.524, 6.468, 19.628], [3.963, 8.112, 20.659], [3.521, 4.383, 19.994], [3.316, 1.578, 19.902], [0.88, 4.745, 22.652], [5.185, 1.488, 18.23], [2.245, 8.242, 24.123], [0.501, 1.575, 20.5], [8.191, 7.068, 19.321], [8.792, 9.99, 23.755], [7.495, 1.245, 24.134], [6.997, 0.571, 18.8], [6.196, 9.698, 16.796], [4.685, 4.736, 24.174], [0.878, 8.244, 22.648], [6.127, 8.242, 22.655], [1.599, 3.122, 18.027], [9.864, 5.553, 18.148], [8.47, 3.259, 18.641], [8.557, 1.09, 20.052], [0.449, 0.451, 18.002], [7.63, 1.34, 16.827], [2.1, 6.295, 14.633], [4.778, 4.166, 15.474], [1.259, 5.31, 17.228], [5.282, 7.157, 15.558], [0.274, 4.042, 15.687], [2.745, -0.016, 12.381], [3.644, 4.754, 13.82], [8.349, 8.32, 16.248], [0.115, 4.502, 13.568], [1.591, 6.511, 19.259], [1.169, 1.2, 13.724], [9.826, 2.3, 16.864], [2.647, 0.89, 17.685], [2.065, 3.41, 13.068], [3.838, 6.384, 10.586], [7.585, 6.865, 14.686], [5.549, 2.219, 16.26], [8.469, 9.629, 18.503], [3.336, 5.95, 17.575], [4.614, 9.333, 15.005]]}, "run_times": ["melt and quench of 2 cells with the learned potential PET-MAD, 64 runs (164 atoms): 2,555 to 6,030 s each on 4 vCPUs (AMD EPYC, Intel Xeon).", "r²SCAN relaxation, 128 runs (164 atoms): 91 to 1,056 s each on 16 vCPUs (AMD EPYC, Intel Xeon).", "HSE06 single point, 4 runs (164 atoms): 394 to 1,043 s each on 16 vCPUs (AMD EPYC, Intel Xeon)."]}